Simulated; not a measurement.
{"formula": "Ti3VRu4", "space_group": "Pmmm", "property": "relaxed structure and formation energy", "method": {"name": "r²SCAN", "program": "dft", "known_error": "On magnetic metals in our tests, it missed measured formation enthalpies by 0.08 eV per atom and volumes by 2% on average. Its competing phases and elements may have used any of our builds. Put on one zero, their energies agreed within 0.13 meV per atom in nine of ten, but about one magnetic run in fifty ended in another state."}, "notes": ["A learned potential took the relaxation's first steps, and DFT finished it. No distortion of lower symmetry was looked for, except any that an order of spins or orbitals brings, so the crystal may be unstable against one.", "The hull is built from a list of measured and predicted phases of these elements, in the same method. Most of those were relaxed by a learned potential and then loosely by DFT, which in a few left the potential's cell as it was.", "In our tests the cohesive energies of 22 transition metals missed by 0.4 eV per atom on average, and a compound carries its elements' errors in proportion.", "The states at the Fermi level are averaged over about 0.1 eV.", "A label such as Ti1 counts that element's sites, in the structure's order.", "The formation energy is relative to ω-Ti (lower in r²SCAN than its usual form), bcc V and hcp Ru.", "Our list of phases has no other structure of this formula, so none was compared.", "r²SCAN can give a metal moments that are too large, or that the real one lacks, and can choose the wrong order."], "structure": {"cell": {"a": 3.053, "b": 4.307, "c": 8.616}, "sites": [["Ti", "1a", 0, 0, 0], ["Ti", "2r", 0, 0.5, 0.2542], ["V", "1c", 0, 0, 0.5], ["Ru", "1f", 0.5, 0.5, 0], ["Ru", "1h", 0.5, 0.5, 0.5], ["Ru", "2s", 0.5, 0, 0.2524]], "relaxed_in": "r²SCAN", "before_relaxation": {"source": "a calculated one from the Alexandria database", "space_group": "Pmmm", "cell": {"a": 3.055, "b": 4.334, "c": 8.676}, "sites": [["Ti", "1a", 0, 0, 0], ["Ti", "2r", 0, 0.5, 0.2529], ["V", "1c", 0, 0, 0.5], ["Ru", "1f", 0.5, 0.5, 0], ["Ru", "1h", 0.5, 0.5, 0.5], ["Ru", "2s", 0.5, 0, 0.2531]]}}, "values": {"formation_energy_eV_per_atom": -0.7, "energy_above_hull_meV_per_atom": 11, "cohesive_energy_eV_per_atom": 6.19, "band_gap_eV": 0.0, "states_at_fermi_level_per_eV_per_atom": 0.35, "unenhanced_sommerfeld_coefficient_mJ_per_K2_per_mol_of_atoms": 0.82, "density_g_per_cm3": 8.78, "volume_Å3_per_atom": 14.16, "magnetic_order": "antiferromagnetic", "kind_of_order_is_decided_in_this_method": true, "net_moment_μB_per_formula_unit": 0.0, "dimensions_of_bonding": 3, "is_polar": false, "nearest_neighbours_Å": {"Ti–Ru": 2.61, "V–Ru": 2.62}, "neighbours": {"Ti1": "8 Ru (4 at 2.64 and 4 at 2.66 Å) and 6 Ti (2 at 3.05 and 4 at 3.07 Å)", "Ti2": "8 Ru (2 at 2.61, 4 at 2.64 and 2 at 2.67 Å), 2 V at 3.02 Å and 4 Ti (2 at 3.05 and 2 at 3.07 Å)", "V": "8 Ru (4 at 2.62 and 4 at 2.64 Å), 4 Ti at 3.02 Å and 2 V at 3.05 Å", "Ru1": "8 Ti (4 at 2.64 and 4 at 2.67 Å) and 6 Ru (2 at 3.05 and 4 at 3.06 Å)", "Ru2": "4 Ti at 2.61 Å, 4 V at 2.64 Å and 6 Ru (4 at 3.03 and 2 at 3.05 Å)", "Ru3": "2 V at 2.62 Å, 6 Ti (4 at 2.64 and 2 at 2.66 Å) and 6 Ru (2 at 3.03, 2 at 3.05 and 2 at 3.06 Å)"}, "lowest_mixture_of_other_formulas": [{"formula": "TiRu", "space_group": "Pm-3m", "share_of_atoms": 0.75, "formation_energy_eV_per_atom": -0.839, "structure_is_from": "the Materials Project"}, {"formula": "V5Ru3", "space_group": "Cmmm", "share_of_atoms": 0.125, "formation_energy_eV_per_atom": -0.367, "structure_is_from": "Alexandria"}, {"formula": "V3Ru5", "space_group": "Pbam", "share_of_atoms": 0.125, "formation_energy_eV_per_atom": -0.29, "structure_is_by_analogy": true}], "energy_above_that_mixture_meV_per_atom": 11}, "notes_on_the_results": {"notes": ["The relaxed crystal is itself among the listed phases, one from Alexandria."]}, "run_times": {"relaxation_and_ground_state": ["The learned potential PET-OMat, first guess at the structure, which DFT may not use (8 atoms): 9 s on 4 vCPUs (AMD EPYC).", "r²SCAN single point, 8 runs: from 10 s (8 atoms, 288 k-points, light settings) to 38 s (16 atoms, 128 k-points, spin-polarised, light settings) on 4 vCPUs (AMD EPYC), summing to 2.7 min.", "r²SCAN single point, 7 runs (spin-polarised): from 11 s (16 atoms, 140 k-points, light settings) to 45 s (32 atoms, 72 k-points, light settings) on 16 vCPUs (AMD EPYC), summing to 3.0 min.", "r²SCAN relaxation, 4 runs (spin-polarised): from 15 s (8 atoms, 324 k-points, 6 steps) to 32 s (16 atoms, 180 k-points, 5 steps) on 16 vCPUs (AMD EPYC), summing to 86 s.", "r²SCAN single point (16 atoms, 128 k-points, spin-polarised, light settings): 77 s on 4 vCPUs (AMD EPYC).", "r²SCAN single point, 2 runs (16 atoms, 144 k-points, spin-polarised, light settings): 26 s to 1.8 min each on 16 vCPUs (AMD EPYC).", "r²SCAN single point with band energies (16 atoms, 352 k-points, bands at 183 k-points, spin-polarised): 62 s on 16 vCPUs (AMD EPYC).", "Together these used 2.3 vCPU-hours."]}}